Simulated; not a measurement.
{"formula": "LiDyTe2", "space_group": "P-3m1", "property": "band gap", "method": {"name": "HSE06, without phonons or spin–orbit coupling, but for the values that name the coupling", "program": "our DFT code", "known_error": "In our tests on six semiconductors with 4f electrons in the core, HSE06's gap was narrower than the measured one, mostly an edge of absorption, by 0.35 eV on average and by up to 0.6."}, "notes": ["Real 4f levels can lie within the gap, and absorb light below it.", "The remaining notes are on the crystal's structure and ground state.", "Dy is calculated as trivalent, with its 4f electrons held in the core, so their moment and levels are left out. Its PAW file is pslibrary's, regenerated with an added f projector that was set by agreement with VASP.", "The ground state's values with spin–orbit coupling are our DFT code's without it, plus the changes that VASP finds in r²SCAN, since our DFT code can't add it with our PAW files that hold 4f electrons in the core."], "caution": "The crystal's structure or ground state is in some doubt; see the notes after the results.", "structure": {"cell": {"a": 4.272, "c": 7.109}, "sites": [["Li", "1a", 0, 0, 0], ["Dy", "1b", 0, 0, 0.5], ["Te", "2d", "1/3", "2/3", 0.2439]], "relaxed_in": "r²SCAN+rVV10", "starting_structure": "a calculated one from the Alexandria database"}, "values": {"band_gap_eV": 1.48, "gap_type": "indirect", "valence_top_at": "Γ", "conduction_bottom_at": "L", "least_direct_gap_eV": 2.37, "least_direct_gap_at": "L", "band_gap_with_spin_orbit_eV": 1.17, "least_direct_gap_with_spin_orbit_eV": 2.15}, "ground_state": {"method": "r²SCAN+rVV10", "program": "our DFT code", "energy_above_hull_meV_per_atom": 0, "band_gap_eV": 1.16, "band_gap_with_spin_orbit_eV": 0.86, "magnetic_order_without_4f_moments": "none"}, "notes_on_the_results": {"notes": ["The gap with spin–orbit coupling is HSE06's, less the 0.31 eV that the coupling takes from the gap in VASP's r²SCAN on this structure. That is only an estimate, and may be too wide, since VASP's band edges weren't searched for. The least direct gap with it is estimated in the same way. The coupling can't be added in our DFT code, since our PAW files with 4f electrons in the core are only scalar-relativistic.", "The remaining notes are on the crystal's structure and ground state.", "The ground state's band edges weren't searched for again with spin–orbit coupling, so its gap with that may be too wide."]}, "run_times": {"this_property": ["Our DFT code, HSE06 single point with band energies (4 atoms, 196 k-points, bands at 2 k-points): 66 s on 16 vCPUs (Intel Xeon)."]}}